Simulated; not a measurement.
{"formula": "MnHf4S8", "space_group": "R-3m", "property": "orbital make-up of the electronic states", "method": {"name": "r²SCAN, with Löwdin's projections of the states", "program": "our DFT code", "known_error": "In our tests on 61 crystals, our DFT code and VASP agreed within 0.05 eV on a centre and 1 point on a share nine times in ten, but another choice of orbitals often changes a share by 10 to 60% of itself, and typically moves a centre by 0.1 eV, or by 0.3 for an early metal's d and 0.7 for a metal's p."}, "notes": ["Our DFT code projects the states on free atoms' orbitals, made orthogonal by Löwdin's method, and our own script averages over energy, so counts and shares are approximate.", "A shell's centre is the mean energy of the middle 80% of its filled states, over all its element's atoms, and its marks are the means around their 10% and 90% points. Its count includes its share of the bonds, so a formally empty shell has one too.", "Energies are from the Fermi level, and states are counted down to −12 eV, or −17 for Hf 5d and S 3p. A shell may have gaps between its marks, so its centre is a mean and needn't be a level. Weight in a distant band can pull a mark far out, and the centre too.", "Densities of states are of both spins, and are converged to about 5%, except beside narrow peaks and in dips. Those at the Fermi level are averaged over about 0.1 eV, so beside a steep edge they take in its tail.", "The rest of the states lies in shells that aren't named, such as most elements' outer s, or in no orbital, as between the atoms. Most metals' empty p shells aren't projected on, so their neighbours' counts and shares take in part of that weight.", "These states are calculated without spin–orbit coupling, which would split Hf 5d.", "The remaining notes are on the crystal's structure and ground state.", "Without a U, r²SCAN can turn an insulating sulfide or selenide with moments into a metal, as r²SCAN did GaV₄S₈ in our tests, though most such metals had no gap in HSE06 either.", "r²SCAN can give a metal moments that are too large, or that the real one lacks, and can choose the wrong order."], "structure": {"cell": {"a": 7.198, "c": 18.227}, "sites": [["Mn", "3a", 0, 0, 0], ["Hf", "3b", 0, 0, 0.5], ["Hf", "9d", 0.5, 0, 0.5], ["S", "6c", 0, 0, 0.2462], ["S", "18h", 0.1667, 0.8333, 0.5825]], "relaxed_in": "r²SCAN", "starting_structure": "a calculated one from the Alexandria database"}, "values": {"filled_shells": {"Mn 3d": {"electrons_per_atom": 5.4, "centre_eV": -3.82, "lower_mark_eV": -5.6, "upper_mark_eV": -2.0}, "Hf 5d": {"electrons_per_atom": 2.8, "centre_eV": null, "lower_mark_eV": null, "upper_mark_eV": -1.1}, "S 3p": {"electrons_per_atom": 4.6, "centre_eV": -4.38, "lower_mark_eV": -6.2, "upper_mark_eV": -2.6}}, "states_at_the_fermi_level_per_eV_per_atom": 0.28, "mean_states_per_eV_per_atom_in_ranges_from_the_fermi_level": {"−1.5 to 0 eV": 0.1, "−0.3 to 0 eV": 0.28, "0 to 0.3 eV": 0.29, "0 to 1.5 eV": 0.47}, "shares_at_the_fermi_level_percent": {"Hf 5d": 69, "S 3p": 17, "Mn 3d": 5, "the rest": 8}, "states_at_the_fermi_level_per_eV_per_atom_of_its_element": {"Mn 3d": 0.2, "Hf 5d": 0.63, "S 3p": 0.077}}, "ground_state": {"method": "r²SCAN", "program": "our DFT code", "energy_above_hull_meV_per_atom": 18, "magnetic_order": "antiferromagnetic"}, "notes_on_the_results": {"notes": ["Part of Hf 5d lies far down, among the s bands, which pull its lower mark down to −12.6 eV, and can pull its centre too, which comes out at −5.11 eV, so neither is given as a value.", "Within 1.5 eV of the Fermi level the density of states, per eV and atom and averaged over about 0.1 eV, is highest (0.67) at the upper end of that range. Unaveraged, it is under 0.002, as in a gap or a very light band, from about −1.78 to −0.78 eV."]}, "run_times": {"this_property": ["Our DFT code, r²SCAN single point with density of states (26 atoms, 108 k-points, 726-point k-mesh for the density of states, spin-polarised): 3.9 min on 16 vCPUs (Intel Xeon)."]}}